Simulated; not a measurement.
{"formula": "CuIn2PS2", "space_group": "I-4m2", "property": "point defect", "of": {"defect": "P vacancy"}, "method": {"name": "HSE06 supercell at one k-point, with the atoms held where r²SCAN left them after a search in PBEsol, and corrected for its size", "program": "VASP 6.6.1, with our DFT code for the band gap and the permittivities, our DFT code for the step to the valence-band top, and pydefect 0.10.1 for the correction", "known_error": "Seven anion vacancies' levels were 0.5 eV from measured ones on average. Any check of this hybrid's levels against measurement, here or in the notes, used r²SCAN's step from the supercell's highest filled level to the valence-band top. None was repeated with the hybrid's own step, which is used here. That step is calculated in our DFT code, and is taken to be the same in VASP."}, "notes": ["Charges from +3 to −3 were calculated, in a supercell of 54 atoms whose images lie 12.0 Å apart. There, at one mean-value k-point, away from Γ, VASP relaxed 15 defect structures with PBEsol, and then, with r²SCAN, the best at each charge that the defect held. A relaxation stops, often at its first step in the second functional, once it is predicted to gain under 4 meV more in the first or 8 meV in the second, and that gain is counted. One that runs out of steps may have up to 50 meV left. The size correction (after Kumagai and Oba) uses a static permittivity of 11.1 to 11.8 by axis, from our DFT code's perturbation theory with r²SCAN. That functional gives this crystal a direct gap of only 0.22 eV, so the permittivity is a rough one, from a coarse k-mesh that avoids the points of high symmetry.", "The remaining notes are on the crystal's structure and ground state.", "r²SCAN puts Cu's and Ag's filled d levels too high, so such a compound's gap is typically 0.6 to 1.1 eV too narrow, and can close."], "caution": "Some of these results are doubtful; see the notes after them.", "values": {"host_band_gap_eV": 0.98, "stable_charges": [0, -1], "transition_levels": [{"charges": "0/-1", "above_valence_band_eV": null, "below_conduction_band_eV": null}]}, "structure": {"cell": {"a": 4.039, "c": 16.707}, "sites": [["Cu", "2a", 0, 0, 0], ["In", "4e", 0, 0, 0.3409], ["P", "2c", 0, 0.5, 0.25], ["S", "4f", 0, 0.5, 0.5699]], "relaxed_in": "r²SCAN", "starting_structure": "a calculated one, made by putting other elements into a structure from the Materials Project or the Crystallography Open Database and relaxing it with the learned potential PET-OMat"}, "ground_state": {"method": "r²SCAN", "program": "our DFT code", "energy_above_hull_meV_per_atom": 16, "magnetic_order": "none"}, "notes_on_the_results": {"notes": ["VASP then ran HSE06 on two of the defect's structures and on the perfect cell, with the atoms held. Those are the states that were stable in r²SCAN or might become so, and the hybrid hasn't tested any other charge. The valence-band top is the perfect cell's highest level, moved by HSE06's own step from its k-point to the true top, and the gap of 1.0 eV is HSE06's by our DFT code. The step from the perfect cell's highest filled level to the valence-band top is 0.20 eV, by two HSE06 runs in our DFT code on r²SCAN's structures: the perfect supercell at its one k-point, and the crystal's own cell on a k-mesh. Having only one k-point shifts that level, usually downwards through the exact exchange, and counting the step from it cancels that error.", "A carrier is widely spread in the hybrid. In so small a cell its exchange with itself and the size correction then make its level too deep, so that isn't settled. In our tests such acceptors came out 0.15 to 0.35 eV deeper than measured.", "As the Fermi level rises through the gap, the defect's charge goes from 0 to −1. (0/−1) isn't settled, and came out 0.20 eV above the valence-band top and 0.78 eV below the conduction-band bottom. No positive state was found to be stable in the gap.", "Counting from the valence-band top, the study from r²SCAN's energies, in the same gap, has (0/−1) shallow, about 0.049 eV from the valence-band top by a hydrogen-like model.", "At a charge of 0, with one unpaired electron, its 4 nearest In (at first 2.53 Å away) move about 0.35 Å inwards. At a charge of −1, its 4 nearest In (at first 2.53 Å away) move about 0.3 Å inwards.", "At a charge of 0 a carrier has a wide orbital, which in so small a cell gains up to 0.11 eV too much by exchange with itself, so it may be bound that much less."]}, "run_times": {"this_property": ["Our DFT code, r²SCAN single point (6 atoms, 64 k-points): 7 s on 4 vCPUs (AMD EPYC).", "Our DFT code, HSE06 single point with band energies, 2 runs (6 atoms, 147 k-points): 39 s (bands at 1 k-point) and 53 s (bands at 3 k-points) on 16 vCPUs (AMD EPYC).", "Our DFT code, HSE06 single point (6 atoms, 147 k-points): 48 s on 16 vCPUs (Intel Xeon).", "Our DFT code, r²SCAN single point with band energies (6 atoms, 147 k-points, bands at 4 k-points): 7 s on 4 vCPUs (AMD EPYC).", "Our DFT code, r²SCAN DFPT permittivity and Born charges with their ground state (6 atoms, 64 k-points): 2.6 min on 4 vCPUs (AMD EPYC).", "Our DFT code, r²SCAN DFPT Γ-point phonons with their ground state (6 atoms, 64 k-points): 11 min on 4 vCPUs (AMD EPYC).", "pydefect, finite-size charge corrections, 17 runs: 2 to 3 s each on 4 vCPUs, summing to 40 s.", "Our DFT code, HSE06 single point of the perfect supercell for the step to the valence-band top (54 atoms, 1 k-point): 49 s on 16 vCPUs (Intel Xeon).", "Our DFT code, HSE06 single point with band edges for the step to the valence-band top (6 atoms, 147 k-points): 52 s on 16 vCPUs (Intel Xeon).", "Its runs, timed or not, include those on the perfect crystal, and the semilocal search for the defect's structures."]}}